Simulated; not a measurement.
{"formula": "FeNi12Ga3", "space_group": "P4/mmm", "property": "orbital make-up of the electronic states", "method": {"name": "r²SCAN, with Löwdin's projections of the states", "program": "our DFT code", "known_error": "In our tests on 61 crystals, our DFT code and VASP agreed within 0.05 eV on a centre and 1 point on a share nine times in ten, but another choice of orbitals often changes a share by 10 to 60% of itself, and typically moves a centre by 0.1 eV, or by 0.3 for an early metal's d and 0.7 for a metal's p."}, "notes": ["Our DFT code projects the states on free atoms' orbitals, made orthogonal by Löwdin's method, and our own script averages over energy, so counts and shares are approximate.", "A shell's centre is the mean energy of the middle 80% of its filled states, over all its element's atoms, and its marks are the means around their 10% and 90% points. Its count includes its share of the bonds, so a formally empty shell has one too.", "Energies are from the Fermi level, and states are counted down to −12 eV, or −17 for Ga 4s and Ga 4p. A shell may have gaps between its marks, so its centre is a mean and needn't be a level. Weight in a distant band can pull a mark far out, and the centre too.", "Densities of states are of both spins, and are converged to about 5%, except beside narrow peaks and in dips. Those at the Fermi level are averaged over about 0.1 eV, so beside a steep edge they take in its tail.", "The rest of the states lies in shells that aren't named, such as most elements' outer s, or in no orbital, as between the atoms. Most metals' empty p shells aren't projected on, so their neighbours' counts and shares take in part of that weight.", "The remaining notes are on the crystal's structure and ground state.", "r²SCAN can give a metal moments that are too large, or that the real one lacks, and can choose the wrong order."], "values": {"filled_shells": {"Fe 3d": {"electrons_per_atom": 6.6, "centre_eV": -3.65, "lower_mark_eV": -5.3, "upper_mark_eV": -1.3}, "Ni 3d": {"electrons_per_atom": 8.8, "centre_eV": -2.1, "lower_mark_eV": -4.0, "upper_mark_eV": -0.8}, "Ga 4s": {"electrons_per_atom": 1.3, "centre_eV": -7.49, "lower_mark_eV": -9.9, "upper_mark_eV": -2.2}, "Ga 4p": {"electrons_per_atom": 2.5, "centre_eV": -4.37, "lower_mark_eV": -7.5, "upper_mark_eV": -1.8}}, "states_at_the_fermi_level_per_eV_per_atom": 0.49, "mean_states_per_eV_per_atom_in_ranges_from_the_fermi_level": {"−1.5 to 0 eV": 1.77, "−0.3 to 0 eV": 0.5, "0 to 0.3 eV": 0.62, "0 to 1.5 eV": 0.56}, "shares_at_the_fermi_level_percent": {"Ni 3d": 79, "Ga 4p": 6, "Ga 4s": 3, "Fe 3d": 3, "the rest": 10}, "states_at_the_fermi_level_per_eV_per_atom_of_its_element": {"Fe 3d": 0.22, "Ni 3d": 0.51, "Ga 4s": 0.088, "Ga 4p": 0.15}}, "structure": {"cell": {"a": 3.536, "c": 14.112}, "sites": [["Fe", "1a", 0, 0, 0], ["Ni", "1c", 0.5, 0.5, 0], ["Ni", "1d", 0.5, 0.5, 0.5], ["Ni", "2h", 0.5, 0.5, 0.249], ["Ni", "4i", 0, 0.5, 0.1223], ["Ni", "4i", 0, 0.5, 0.3743], ["Ga", "1b", 0, 0, 0.5], ["Ga", "2g", 0, 0, 0.2495]], "relaxed_in": "r²SCAN", "starting_structure": "a calculated one from the Alexandria database"}, "ground_state": {"method": "r²SCAN", "program": "our DFT code", "energy_above_hull_meV_per_atom": 0, "magnetic_order": "ferromagnetic"}, "notes_on_the_results": {"notes": ["Within 1.5 eV of the Fermi level the density of states, per eV and atom and averaged over about 0.1 eV, is highest (2.83) at −1.30 eV. It stays above half of that from −2.08 to −0.58 eV, which reaches beyond those 1.5 eV. Within 1.5 eV of the Fermi level it is lowest (0.38) at +0.60 eV."]}, "run_times": {"this_property": ["Our DFT code, r²SCAN single point with density of states (16 atoms, 300 k-points, 1,805-point k-mesh for the density of states, spin-polarised): 71 s on 16 vCPUs (AMD EPYC)."]}}